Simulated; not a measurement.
{"formula": "Rb2NiIO6", "space_group": "C2/m", "property": "Bader charges", "method": {"name": "r²SCAN, with Bader's analysis of the density", "program": "our DFT code", "known_error": "In our tests on over 100 crystals, our DFT code's and VASP's mean charges of an element differed by 0.01 e in the median, and by about 0.3 e at most, in perchlorates, where our DFT code's match a calculation with all the electrons."}, "notes": ["Sites are numbered by element in the order of the structure's list, and are given only where an element's atoms differ by 0.05 e or more.", "A Bader charge is not an oxidation state: in a salt it's usually smaller, and in an alloy it also counts how the atoms share the space.", "Our own script averages the atoms' charges, and gives any maximum of the density on a bond between two like atoms of a non-metal or metalloid to those atoms.", "The values leave out spin–orbit coupling.", "The remaining notes are on the crystal's structure and ground state.", "r²SCAN can choose the wrong magnetic order, or give one to a crystal that really has none."], "caution": "The crystal's structure or ground state is in some doubt; see the notes after the results.", "values": {"mean_charges_e": {"Rb": 0.9, "Ni": 1.36, "I": 3.49, "O": -1.11}, "charges_of_unlike_sites_e": {"O1": -1.14, "O2": -1.09}, "mean_basin_volumes_Å3": {"Rb": 26.3, "Ni": 8.3, "I": 8.8, "O": 16.1}}, "structure": {"cell": {"a": 10.738, "b": 6.043, "c": 5.151, "beta": 94.1}, "sites": [["Rb", "4i", 0.3299, 0, 0.7939], ["Ni", "2a", 0, 0, 0], ["I", "2c", 0, 0, 0.5], ["O", "4i", 0.1446, 0, 0.3202], ["O", "8j", 0.0611, 0.2062, 0.7606]], "relaxed_in": "r²SCAN", "starting_structure": "a calculated one from the Alexandria database"}, "ground_state": {"method": "r²SCAN", "program": "our DFT code", "energy_above_hull_meV_per_atom": 69, "magnetic_order": "antiferromagnetic"}, "notes_on_the_results": {"notes": ["The remaining notes are on the crystal's structure and ground state.", "The crystal's relaxation began in space group P-3m1 with 10 atoms in the primitive cell, and didn't keep that symmetry.", "Without a U, the gap in r²SCAN of a compound with moments on an open d shell can be several times too narrow."]}, "run_times": {"this_property": ["Our DFT code, r²SCAN single point with Bader charges (20 atoms, 120 k-points, spin-polarised): 37 s on 16 vCPUs (Intel Xeon)."]}}